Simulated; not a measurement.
{"material": "amorphous SiO₂/largely crystalline HfO₂ with an oxide layer of 50% Ge and 50% Ho", "family": "dipole layers between amorphous silica and largely crystalline hafnia", "design": {"dopant": "Ho", "codopant": "Ge", "share": 50}, "added_cations_1e14_per_cm2": {"Ge": 3.63, "Ho": 3.63}, "method": "Learned potentials made this structure. NEP89 quenched the two films, and PET-MAD relaxed them, and then, with every mass set to 25 u, melted the middle of the stack at 5000 K, held it at 3200 K for 4.5 ps, cooled it to 1400 K in 9 ps and then to 100 K, and relaxed it. r²SCAN in our DFT code at 500 eV (PAW, Γ point, dipole correction) then relaxed it for up to 12 steps, towards 0.12 eV/Å. Atoms tagged 0 stayed where the potentials put them, and those tagged 2 moved as one body. The undoped stacks' and crystalline oxides' values were calculated beforehand in our DFT code, with the same PAW files. A threshold shift is the vacuum step of a blank, which is the same stack with a layer of HfO₂, less this stack's. The learned potential is poor for open 4f shells, so it melted Y in place of Ho, and only the DFT relaxation tells the two apart. There Ho is trivalent, with its 4f electrons held in the core, so their levels are left out of the gap.", "check_against_measurements": "This method missed its check: for six elements, differences between mean shifts were 0.32 V off, where 0.25 was allowed and predicting no change gives 0.44. That supports a large change's direction, and not its size. The other quantities are unchecked. No measured shift was compared for Ge. No measured shift was compared for Ho.", "limits": "There is no silicon channel, gate metal or fixed charge, and the layer was put at the interface by hand. The potentials have no explicit long-range electrostatics. PET-MAD's energies favour large dipoles more than r²SCAN's do, so it probably exaggerates differences between layers. The slab's free faces can set its gap. The melt's height is fixed by an assumed volume for each oxide, which the added thickness mostly repeats.", "note": "This is one small glass. Its step scatters from glass to glass by 0.6 to 1.2 V, depending on the layer, so only the mean of many is a prediction. A state's shares are as our DFT code divides it among the atoms, and another division would give other shares.", "caution": "Some of these results are doubtful; see the notes after them.", "zero_of_the_shifts": "The blank only adds HfO₂ to HfO₂, which should shift nothing, yet its vacuum step lies 0.26 ± 0.05 V from that of the stack with no layer, for an unknown cause. So the zero of these shifts is unsure by about that much, and those from the blank were mostly more negative than the measured ones. This layer's mean shift is negative from the blank and positive from the stack with no layer, so the calculation doesn't show which way it moves a threshold.", "threshold_shift_of_all_cells_V": {"mean": -0.225, "standard_error": 0.069, "cells": 126, "mean_from_the_stack_with_no_layer": 0.033}, "r2SCAN": {"vacuum_step_hafnia_less_silica_eV": 0.465, "slab_gap_eV": 3.429, "highest_filled_state_shares": {"O": 0.95, "Si": 0.0, "Hf": 0.05, "Ge": 0.0, "Ho": 0.0}, "lowest_empty_state_shares": {"O": 0.64, "Si": 0.3, "Hf": 0.01, "Ge": 0.04, "Ho": 0.01}, "threshold_shift_V": -2.092, "largest_force_left_eV_per_angstrom": 0.103, "dopants": {"Ge": {"effective_coordination_number": 3.93, "oxygen_bond_angstrom": 1.752, "share_of_its_oxygens_on_Si": 0.4, "share_of_its_oxygens_on_Hf": 0.4}, "Ho": {"effective_coordination_number": 5.38, "oxygen_bond_angstrom": 2.259, "share_of_its_oxygens_on_Si": 0.1, "share_of_its_oxygens_on_Hf": 0.86}}, "Si_O_Si_bridges": 43, "oxygens_on_one_Si": 10, "O_O_bonds": 0}, "structure_from_the_learned_potentials": {"cell_angstrom": [10.5, 10.5, 29.0], "elements": "O O O Si O Si Si Si O O O O O O Si O Si Si O O O O O O Si O Si O O Si Si Si O Si O O O Si Si O O O O O O O O Si O O O Si O Si O O O O O O Si O Si O Si O Si O Si O Si O O O O O O O Hf O O O O O O Hf Hf Hf O Hf O Hf O O Hf O O O O O O O O O O Hf O O Hf O O O O Hf O Hf Hf O O O O Hf O Hf O O Hf O O O Hf Hf O O Hf Hf Hf Hf O Hf Hf O O Hf O O O O O O O O Ge Ho Ho O Ho O Ge O Ge O Ho Ge O O", "tags": "1010001111111110011110001100010101011111001110111010111000000010011100001121121121221222111112221212112112221122111122222121122111112122222122211111111111111111111111", "positions_angstrom": [[6.508, 7.838, 11.222], [4.009, 0.845, 5.658], [1.957, 2.952, 11.814], [4.506, 9.771, 5.773], [3.148, 3.468, 6.125], [2.521, 4.906, 6.721], [3.076, 5.854, 9.584], [9.144, 2.97, 9.145], [6.755, 10.206, 12.344], [9.367, 4.905, 11.888], [6.9, 4.341, 12.366], [9.682, 9.9, 12.032], [2.944, 7.554, 9.774], [8.777, 1.775, 12.955], [3.471, 2.331, 12.206], [4.399, 2.02, 8.018], [7.486, 9.611, 5.964], [3.6, 1.523, 9.415], [2.49, 6.23, 18.412], [3.084, 10.398, 9.626], [8.31, 9.957, 14.686], [7.993, 0.663, 5.823], [10.472, 0.589, 6.207], [8.596, 8.468, 5.55], [5.912, 9.348, 11.283], [7.493, 5.733, 10.109], [9.773, 7.464, 6.106], [3.448, 8.718, 5.061], [9.188, 4.302, 8.235], [3.013, 9.024, 10.533], [3.411, 1.947, 6.72], [7.915, 4.532, 11.132], [0.634, 7.739, 5.216], [1.481, 3.449, 10.328], [2.069, 1.305, 7.378], [1.82, 9.143, 11.757], [0.895, 0.03, 17.571], [7.775, 4.796, 16.241], [9.574, 6.085, 13.04], [7.978, 3.191, 10.243], [2.666, 6.396, 6.013], [0.243, 10.16, 8.603], [8.338, 8.208, 9.426], [2.398, 2.606, 9.343], [1.716, 5.056, 10.084], [9.349, 5.873, 6.033], [5.882, 9.866, 9.719], [0.181, 8.709, 11.697], [0.214, 8.189, 10.183], [8.902, 1.745, 8.101], [4.299, 1.897, 10.828], [9.834, 4.478, 6.746], [4.28, 5.432, 10.613], [6.72, 5.351, 13.645], [10.487, 2.933, 10.039], [1.863, 9.152, 6.902], [10.144, 7.732, 7.682], [6.03, 9.548, 5.191], [9.42, 3.087, 5.941], [0.948, 4.583, 6.895], [9.185, 1.55, 6.501], [3.348, 5.159, 8.079], [7.041, 7.24, 9.812], [7.209, 9.273, 7.527], [2.166, 7.961, 5.787], [4.267, 3.578, 12.869], [9.877, 8.697, 8.926], [5.338, 6.133, 13.304], [1.078, 0.036, 7.263], [4.611, 9.432, 7.37], [5.838, 8.989, 8.325], [5.655, 7.423, 8.713], [10.474, 8.316, 16.527], [2.586, 5.906, 12.738], [1.673, 4.348, 23.886], [1.574, 2.79, 14.645], [0.488, 7.834, 20.327], [4.112, 0.839, 23.936], [3.544, 4.932, 17.377], [10.164, 5.885, 18.355], [1.708, 2.602, 21.93], [9.516, 9.258, 18.79], [1.672, 0.848, 23.883], [6.925, 7.843, 23.887], [0.394, 0.983, 20.28], [5.55, 4.342, 22.413], [0.302, 4.345, 22.411], [8.218, 6.091, 23.511], [0.79, 2.77, 17.881], [9.52, 10.154, 16.604], [2.59, 8.98, 18.854], [0.8, 9.696, 19.52], [3.534, 3.087, 16.379], [4.115, 4.341, 23.937], [5.549, 0.84, 22.414], [9.363, 0.844, 23.939], [8.516, 1.038, 17.928], [1.71, 9.593, 21.929], [5.221, 5.809, 17.862], [9.366, 4.343, 23.936], [7.64, 7.338, 19.185], [9.064, 3.954, 15.637], [9.681, 2.596, 22.121], [7.728, 4.028, 17.669], [6.607, 4.622, 15.081], [8.216, 9.591, 23.512], [9.686, 9.596, 22.123], [4.433, 2.591, 22.123], [9.063, 7.352, 17.698], [1.81, 7.969, 14.365], [6.96, 6.094, 21.927], [9.684, 6.094, 22.117], [3.225, 1.145, 19.831], [2.901, 9.68, 13.696], [5.709, 0.697, 20.288], [1.724, 1.681, 16.202], [8.215, 2.593, 23.514], [4.435, 9.59, 22.121], [6.961, 9.588, 21.93], [6.924, 4.345, 23.883], [1.674, 7.842, 23.88], [1.645, 2.535, 19.754], [1.711, 6.09, 21.924], [9.301, 2.742, 17.364], [0.598, 4.192, 20.313], [4.435, 6.091, 22.12], [0.299, 0.847, 22.413], [5.575, 2.315, 18.011], [5.863, 1.152, 15.514], [10.026, 1.564, 15.829], [4.882, 2.556, 19.77], [1.07, 6.042, 19.686], [9.366, 7.841, 23.933], [5.654, 4.36, 20.305], [0.302, 7.842, 22.408], [5.553, 7.84, 22.414], [2.966, 6.09, 23.509], [2.965, 2.592, 23.512], [4.115, 7.84, 23.937], [6.072, 6.258, 19.584], [2.966, 9.59, 23.511], [6.958, 2.591, 21.931], [6.922, 0.842, 23.883], [4.256, 9.743, 19.618], [5.45, 9.652, 18.08], [10.234, 7.442, 12.555], [7.83, 9.074, 17.051], [5.188, 7.937, 20.265], [8.071, 6.302, 13.616], [3.388, 0.594, 16.862], [4.28, 9.143, 11.635], [4.175, 9.037, 15.003], [4.7, 1.763, 16.608], [7.418, 9.813, 19.206], [2.205, 8.884, 16.583], [7.982, 6.37, 16.378], [6.169, 9.588, 15.766], [3.247, 3.667, 19.102], [4.143, 5.244, 12.369], [2.698, 5.747, 15.721], [1.864, 6.244, 14.305], [3.39, 1.012, 13.087], [10.173, 3.051, 13.95], [8.383, 0.13, 13.07], [1.647, 10.435, 15.001], [0.215, 5.471, 14.046]]}, "structure_after_r2SCAN": {"cell_angstrom": [10.5, 10.5, 29.0], "elements": "O O O Si O Si Si Si O O O O O O Si O Si Si O O O O O O Si O Si O O Si Si Si O Si O O O Si Si O O O O O O O O Si O O O Si O Si O O O O O O Si O Si O Si O Si O Si O Si O O O O O O O Hf O O O O O O Hf Hf Hf O Hf O Hf O O Hf O O O O O O O O O O Hf O O Hf O O O O Hf O Hf Hf O O O O Hf O Hf O O Hf O O O Hf Hf O O Hf Hf Hf Hf O Hf Hf O O Hf O O O O O O O O Ge Ho Ho O Ho O Ge O Ge O Ho Ge O O", "tags": "1010001111111110011110001100010101011111001110111010111000000010011100001121121121221222111112221212112112221122111122222121122111112122222122211111111111111111111111", "positions_angstrom": [[6.503, 7.855, 11.214], [4.009, 0.845, 5.658], [1.959, 2.987, 11.77], [4.506, 9.771, 5.773], [3.148, 3.468, 6.125], [2.521, 4.906, 6.721], [3.052, 5.873, 9.578], [9.13, 2.973, 9.151], [6.738, 10.24, 12.298], [9.326, 4.916, 11.885], [6.86, 4.343, 12.371], [9.669, 9.938, 11.988], [2.93, 7.575, 9.745], [8.738, 1.827, 12.859], [3.45, 2.365, 12.197], [4.399, 2.02, 8.018], [7.486, 9.611, 5.964], [3.585, 1.551, 9.415], [2.498, 6.373, 18.269], [3.065, 10.425, 9.619], [8.274, 10.04, 14.639], [7.993, 0.663, 5.823], [10.472, 0.589, 6.207], [8.596, 8.468, 5.55], [5.896, 9.36, 11.267], [7.463, 5.726, 10.11], [9.773, 7.464, 6.106], [3.448, 8.718, 5.061], [9.188, 4.302, 8.235], [2.997, 9.043, 10.521], [3.411, 1.947, 6.72], [7.879, 4.528, 11.142], [0.634, 7.739, 5.216], [1.468, 3.472, 10.302], [2.069, 1.305, 7.378], [1.799, 9.163, 11.726], [0.865, 0.135, 17.479], [7.727, 4.896, 16.235], [9.523, 6.112, 13.024], [7.953, 3.197, 10.233], [2.666, 6.396, 6.013], [0.243, 10.16, 8.603], [8.333, 8.206, 9.421], [2.386, 2.637, 9.304], [1.673, 5.082, 10.038], [9.349, 5.873, 6.033], [5.874, 9.873, 9.701], [0.159, 8.73, 11.683], [0.216, 8.176, 10.176], [8.902, 1.745, 8.101], [4.285, 1.945, 10.815], [9.834, 4.478, 6.746], [4.239, 5.443, 10.612], [6.666, 5.373, 13.636], [10.476, 2.934, 10.03], [1.863, 9.152, 6.902], [10.144, 7.732, 7.682], [6.03, 9.548, 5.191], [9.42, 3.087, 5.941], [0.948, 4.583, 6.895], [9.185, 1.55, 6.501], [3.348, 5.159, 8.079], [7.036, 7.237, 9.816], [7.209, 9.273, 7.527], [2.166, 7.961, 5.787], [4.231, 3.613, 12.874], [9.874, 8.691, 8.934], [5.294, 6.162, 13.271], [1.078, 0.036, 7.263], [4.611, 9.432, 7.37], [5.838, 8.989, 8.325], [5.655, 7.423, 8.713], [10.455, 8.427, 16.461], [2.531, 5.964, 12.691], [1.69, 4.485, 23.764], [1.501, 2.833, 14.524], [0.509, 7.955, 20.203], [4.129, 0.976, 23.814], [3.57, 5.045, 17.297], [10.185, 6.002, 18.263], [1.725, 2.739, 21.807], [9.499, 9.369, 18.709], [1.689, 0.985, 23.76], [6.942, 7.98, 23.764], [0.406, 1.122, 20.164], [5.567, 4.48, 22.29], [0.318, 4.482, 22.288], [8.235, 6.228, 23.388], [0.773, 2.868, 17.792], [9.473, 10.256, 16.533], [2.586, 9.131, 18.758], [0.784, 9.827, 19.421], [3.47, 3.198, 16.263], [4.132, 4.478, 23.814], [5.566, 0.978, 22.292], [9.379, 0.981, 23.816], [8.479, 1.13, 17.882], [1.727, 9.73, 21.806], [5.242, 5.935, 17.774], [9.382, 4.48, 23.814], [7.645, 7.476, 19.12], [8.977, 4.021, 15.605], [9.698, 2.733, 21.998], [7.726, 4.166, 17.683], [6.535, 4.696, 15.096], [8.233, 9.728, 23.39], [9.703, 9.733, 22.0], [4.45, 2.728, 22.001], [9.058, 7.458, 17.635], [1.731, 8.03, 14.304], [6.977, 6.231, 21.805], [9.701, 6.231, 21.995], [3.253, 1.286, 19.731], [2.85, 9.718, 13.683], [5.734, 0.824, 20.154], [1.688, 1.784, 16.127], [8.232, 2.73, 23.391], [4.451, 9.727, 21.998], [6.978, 9.725, 21.807], [6.941, 4.482, 23.761], [1.691, 7.979, 23.758], [1.658, 2.67, 19.66], [1.728, 6.227, 21.802], [9.262, 2.835, 17.348], [0.614, 4.325, 20.196], [4.452, 6.228, 21.998], [0.316, 0.984, 22.291], [5.532, 2.49, 17.854], [5.81, 1.226, 15.4], [9.969, 1.677, 15.776], [4.906, 2.679, 19.648], [1.103, 6.172, 19.578], [9.383, 7.978, 23.811], [5.657, 4.482, 20.188], [0.318, 7.979, 22.286], [5.57, 7.978, 22.291], [2.982, 6.227, 23.386], [2.981, 2.73, 23.389], [4.131, 7.977, 23.815], [6.085, 6.378, 19.508], [2.983, 9.727, 23.388], [6.975, 2.729, 21.808], [6.938, 0.979, 23.761], [4.252, 9.877, 19.527], [5.444, 9.782, 17.976], [10.165, 7.47, 12.523], [7.805, 9.168, 16.988], [5.202, 8.078, 20.142], [8.016, 6.32, 13.581], [3.36, 0.703, 16.768], [4.27, 9.146, 11.604], [4.106, 9.09, 15.006], [4.653, 1.886, 16.475], [7.405, 9.882, 19.136], [2.153, 8.986, 16.539], [7.972, 6.466, 16.318], [6.083, 9.685, 15.789], [3.257, 3.802, 18.997], [4.083, 5.27, 12.369], [2.692, 5.815, 15.63], [1.802, 6.305, 14.261], [3.374, 1.032, 13.047], [10.063, 3.092, 13.958], [8.36, 0.183, 13.022], [1.598, 10.506, 14.949], [0.164, 5.514, 14.035]]}, "notes_on_the_results": {"known_limit": "Where our DFT code holds a lanthanide's 4f shell in the core, it uses pslibrary's PAW files with an added f projector. That projector was set by agreement with VASP, so a repeat in VASP isn't wholly independent. "}, "run_times": ["melt and quench of 2 cells with the learned potential PET-MAD, 64 runs (166 atoms): 2,345 to 5,804 s each on 4 vCPUs (AMD EPYC, Intel Xeon).", "r²SCAN relaxation in our DFT code, 127 runs (166 atoms): 104 to 1,293 s each on 16 vCPUs (AMD EPYC, Intel Xeon).", "HSE06 single point in our DFT code, 4 runs (166 atoms): 643 to 992 s each on 16 vCPUs (AMD EPYC)."]}